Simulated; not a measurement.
{"title": "A matched pair for the selective deposition of HfO₂: Hf(NO₃)₄, with no inhibitor, on Cu(111) and on SiOCH", "precursor": "Hf(NO₃)₄ [tetrakis(nitrato)hafnium]", "series": ["Selective deposition: each precursor, with no inhibitor, on two surfaces. The first is bare Cu(111), and the second is methylated amorphous SiO₂ (a model of SiOCH), with 2.8 Si–CH₃ and 1.4 OH per nm²", "Selective deposition: Hf(NO₃)₄ [tetrakis(nitrato)hafnium], with no inhibitor, on two surfaces. The first is bare Cu(111), and the second is each member in turn"], "method": "Plane-wave PAW DFT, on periodic slabs. Learned potentials quenched any glass and proposed the poses and paths, and r²SCAN+rVV10 refined the lowest, so it gives the structures, bond lengths and charges. The other functionals' energies are single points on those structures, with hybrids only where the slab has a gap. A lower pose or path may exist, and only a few sorts of first reaction were searched.", "known_errors": "Such calculations failed our test of whether they predict a measured selectivity. A kinetic rule, which we fixed beforehand, turned their energies into a call of growth on one surface, on the other, or with no selectivity. It was right for 22 of 50 published cases (44%), where always saying “no selectivity” is right for 25. Of the 25 selective cases it got 6 and had 3 backwards, and it called 9 of the other 25 selective. Where all the functionals agreed it was right for 19 of 38. On 24 further cases it got 11, as does that same guess. This tests the slabs, the energies and that rule together, and says nothing of any one energy's accuracy. The simpler comparisons of rates that are given here weren't tested themselves, and neither they nor the methods' agreement should be read as a forecast of whether or where a film grows. Each surface is one small, ideal patch, which is taken to stay as it is. A rate is that of the most reactive site that was found, however scarce, so a face with few such sites can seem as reactive as one with many. Steps, grain boundaries, dirt, later reactions, the precursor's decomposition in the gas and the growth of nuclei are left out, so a ratio of first steps' rates isn't a film's selectivity. This method's transition states missed our check against measurements: r²SCAN+rVV10 put 18 of 19, mostly of small molecules on silicon and metals, lower against the gas than experiments do, and was off by 0.38 eV on average (76% of their mean size, or 3.7 decades in a rate at 250 °C), and rev-vdW-DF2 by 0.30 eV (59%). A second check judged r²SCAN+rVV10's mean errors by pass marks that we fixed beforehand. Its measurements are mostly of small molecules, and its desorptions mostly of weakly bound ones, near 200 K. The 55 free-energy barriers to desorption from metals were 22% off, mostly too high, which passes, but is no better than guessing one value for all (rev-vdW-DF2 was 30% off, mostly too low, and misses). Without Au and Ag r²SCAN+rVV10's error is 32%, which would miss. The 31 on bare oxides and graphite were 18% off, which passes (rev-vdW-DF2 was 29% off, and misses). The 20 prefactors of desorption were 1.5 decades off, mostly too high, which only just passes, but is no better than guessing one value for all. The 16 free-energy barriers to a first reaction on metals were 26% off, mostly too low, which misses (rev-vdW-DF2 was 26% off, mostly too low, and misses). The 14 free-energy barriers to a layer's decomposition on metals were 51% off, mostly too high, which misses, and is no better than guessing one value for all (rev-vdW-DF2 was 50% off, and misses). The worst was four times too high, in a perfect layer that left its fragments no free site, and 3 more layers gave no value. The 10 chances that a precursor reacts at a collision were 4.2 decades off, too high in 8, which misses, and is no better than guessing one value for all (rev-vdW-DF2 was 4.0 decades off, too high in 8, and misses). About half of those references are our estimates from the dose that saturates a face, whereas the calculation is for its best site. The 12 chances that H₂ or CH₄ reacts at a collision with a metal were 1.6 decades off, too high in 12, which passes (rev-vdW-DF2 was 1.0 decades off, too high in 10, and passes). The 43 full layers' densities were 27% off, which misses. On metals the outcome was right for 42 of 43 molecules that react on heating, and 18 of 27 that leave whole, which misses. Another 5 of its slowest cases hadn't ended. No rate was checked for a precursor of Mo, Ru or Hf, on a native oxide, or for any precursor on a layer. The SiOCH slab may not be in its lowest form. ", "definitions": "Energies are electronic ones, in eV, with no zero-point term. A binding energy, a top and a reaction energy count from the surface and the molecule apart, and are negative where they lie lower. A reaction's top is its highest saddle, or what stands in for one, and its products may lie higher still. Its barrier is that top above the whole molecule's bound state, as it's given. No barrier was searched between that state and the gas or a path's start, so the desorption barrier is taken as the binding's size. A reaction's values are those of the site where its path was followed, and its product may lie lower at another. A table of the fastest reaction's rates takes each method's own fastest at each temperature. A star marks what is bound to the surface, and ·H a molecule or ligand that has taken up a hydrogen.", "rates": {"about": "Rates are by transition-state theory, from each named method's energies on r²SCAN+rVV10's structures, with a value for each temperature. The spread is the range of the methods' logarithms. rev-vdW-DF2 and optB88-vdW are close kin, so their agreement shows little. Gases are ideal, with their translation, rigid rotation, symmetry number and spin. Calculated vibrations are r²SCAN+rVV10's harmonic ones, of the whole molecule and of the surface's light atoms that it engages. A small imaginary one counts as real, and any under 50 cm⁻¹ is raised to that. Every site is taken to cover 0.2 nm², to match the calculated one, to ignore its neighbours and to trap each molecule that strikes it while it's empty. Desorption follows from that by detailed balance. “At once” marks a constant over kT/h, about 10¹³ s⁻¹, where this theory fails and no spread is given. A reaction's rate is how fast an unreacted site is converted for good, if that were its only reaction. A product can fall back until its by-product leaves, or until a further step uses it up, which is assumed to take a second. Only the time that a site spends unreacted is counted, so a rate can exceed that step's. A reaction with no barrier, whose product lies below the bound molecule, is taken straight from the gas, with no wait as that molecule, so its rate is an upper limit. The rate includes the wait for a molecule, so it can't exceed the collisions, and methods that all reach that limit may still differ on the barrier. Tunnelling, other conformers and a weakly bound molecule's free gliding are left out, so the spread isn't the whole error. These are single steps on an ideal face, and not rates of growth.", "celsius": [150, 250, 350], "pressures_Pa": {"precursor": 10}}, "surfaces": {"Cu(111)": {"is": "bare Cu(111)", "work_function_eV": {"r²SCAN+rVV10": 4.93}}, "SiOCH": {"is": "methylated amorphous SiO₂ (a model of SiOCH), with 2.8 Si–CH₃ and 1.4 OH per nm²", "note": "This is one patch of 1.5 nm² of one glass, whose sites differ from each other and from other patches'. It has strained small rings, and hollows about 5 Å deep. Its methyls are all on top, where a real low-k film also has them inside, and often pores.", "slab's_band_edges_from_the_vacuum_eV": {"r²SCAN+rVV10": {"highest_filled": -7.73, "lowest_empty": -1.43}, "HSE06-D3(BJ)": {"highest_filled": -8.57, "lowest_empty": -1.24}}}}, "precursor_on_the_clean_surfaces": {"Cu(111)": {"cell": "0.88 nm², 64 atoms before the gas, 4×4 k-points and 540 eV", "doubts": ["Some of these results are doubtful; see the notes after them."], "whole_molecule": {"held_by": "5 bonds between its O and the face's Cu", "shortest_distances_Å": {"its O to the face's Cu": 1.96}, "its_most_stretched_bond": "N–O, by 22%", "bader_charge_of_the_bound_molecule_e": -1.46, "binding_energy_eV": {"r²SCAN+rVV10": -1.46, "rev-vdW-DF2": -0.7, "optB88-vdW": -1.02, "spread": "0.76 eV (52%)"}, "vibrations": "calculated", "desorption": {"log10_prefactor_per_second_at_250_C": 18.3, "log10_rate_constant_per_second": {"r²SCAN+rVV10": [1.0, 4.4, 6.6], "rev-vdW-DF2": [10.1, 11.7, 12.8], "optB88-vdW": [6.3, 8.6, 10.2], "spread": [9.1, 7.3, 6.2]}}}, "fastest_reaction_by_r²SCAN+rVV10_at_250_C": {"equation": "Hf(NO₃)₄ → HfN₄O₁₂*, with its ring open", "doubts": ["Some of these results are doubtful; see the notes after them."], "sort": "scission of its N–O bond", "bader_charge_of_the_gas's_atoms_at_its_end_e": -1.49, "reaction_energy_eV": {"r²SCAN+rVV10": -3.5, "rev-vdW-DF2": -2.69, "optB88-vdW": -3.04, "spread": "0.81 eV (23%)"}, "vibrations": "calculated", "notes_on_the_results": {"doubts": ["No barrier was found on the path to its product, so its rate is an upper limit.", "Its reaction energy is that of a lower form of the product, to which no way was calculated."]}}, "log10_rate_of_the_fastest_reaction_per_site_per_second": {"r²SCAN+rVV10": [4.1, 4.0, 4.0], "rev-vdW-DF2": [4.1, 4.0, 4.0], "optB88-vdW": [4.1, 4.0, 4.0], "spread": [0.0, 0.0, 0.0]}, "notes_on_the_results": {"doubts": ["The bound molecule has a bond far longer than in the gas (N–O, by 22%), so it's only loosely called whole."]}}}, "run_times": {"about": "Measured hours of all the calculations that this pair draws on, most of which other records share. A card is a GPU.", "programs": ["dft", "dft", "PET-MAD-S 1.6.0", "dft-python", "simple-dftd3 1.7"], "r²SCAN+rVV10": {"core_hours": 274.81}, "rev-vdW-DF2": {"core_hours": 17.5}, "optB88-vdW": {"core_hours": 13.77}, "HSE06-D3(BJ)": {"core_hours": 9.68, "card_hours": 0.01}, "ωB97M-V": {"core_hours": 36.12, "card_hours": 0.01}, "searches, and other runs": {"core_hours": 155.44, "card_hours": 0.05}}}